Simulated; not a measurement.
{"formula": "SrLa2ZrO6", "space_group": "R3", "property": "second-order optical susceptibility", "method": {"name": "r²SCAN perturbation theory to third order, for the electrons at low frequency with the ions held", "program": "The DFT code, with our own scripts for the figures over directions", "known_error": "In our tests on 17 crystals with gaps over 1.5 eV in r²SCAN, a main entry was typically 15% from the one measured with infrared light and at worst 3 times it, in NaNO₂, and small entries were far rougher."}, "notes": ["The response has local fields but no excitons, and keeps r²SCAN's own gap, which is about 4.8 eV on its k-mesh, though a mesh can miss the band edges.", "d is half of χ⁽²⁾, in Voigt's notation with x along a and z along c. Symmetry, and Kleinman's at low frequency, gives the entries that aren't listed, and all change sign in the inverted crystal.", "A powder's d is Kurtz and Perry's root mean square over orientations, which ignores phase matching. The largest d is a size, without its sign.", "Miller's ratio is the powder's d over the cube of the mean linear susceptibility.", "The remaining notes are on the crystal's structure and ground state.", "The gap in r²SCAN is typically 20 to 30% too narrow, by our tests."], "values": {"powder_d_pm_per_V": 1.29, "largest_d_with_pump_and_harmonic_polarised_alike_pm_per_V": 1.95, "light_polarised_for_that_d": "at θ = 67° from z and φ = −1° from x", "d_pm_per_V": {"d11": 1.25, "d31": 1.02, "d33": -0.49, "d22": 0.04}, "refractive_indices_for_light_polarised": {"across c": 2.039, "along c": 1.981}, "miller_ratio_pm_per_V": 0.044}, "structure": {"cell": {"a": 6.034, "c": 15.243}, "sites": [["Sr", "3a", 0, 0, 0], ["La", "3a", 0, 0, 0.2278], ["La", "3a", 0, 0, 0.7289], ["Zr", "3a", 0, 0, 0.5096], ["O", "9b", 0.0511, 0.3382, 0.1136], ["O", "9b", 0.0652, 0.6646, 0.271]], "relaxed_in": "r²SCAN", "starting_structure": "a calculated one from the Alexandria database"}, "ground_state": {"method": "r²SCAN", "program": "dft", "energy_above_hull_meV_per_atom": 67, "magnetic_order": "none"}, "run_times": {"this_property": ["r²SCAN DFPT Raman tensors and χ⁽²⁾ with their ground state (10 atoms, 3×3×3 k-mesh, further k-points of its own for the field's response): 60 s on 16 vCPUs (Intel Xeon)."]}}